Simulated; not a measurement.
{"formula": "Ti2O", "space_group": "P-3m1", "property": "shifts of the vibrations at Γ with pressure", "method": {"name": "harmonic modes at Γ, from force constants by perturbation theory in r²SCAN, in cells with 2% less and more volume, with the shape and atoms relaxed", "program": "The DFT code, with our own scripts for the modes and their slopes", "known_error": "In our only test on a metal, Sb, the slope was nearly twice the measured one, while in 14 insulators without moments, half of 62 measured slopes, all under 10 cm⁻¹ per GPa, were met within 0.4."}, "notes": ["A Grüneisen parameter is −d ln ν/d ln V, and a slope is that times the frequency over the bulk modulus, both at zero pressure and 0 K.", "In our tests, two codes' Grüneisen parameters differed by up to 0.15 for lines above 170 cm⁻¹, and mostly by up to 0.4 for those from 90 to 150, and none under 90 was compared.", "The k-points can move a metal's low modes far: in our tests a denser mesh raised one by half in one metal, and made a large imaginary one real in another.", "The remaining notes are on the crystal's structure and ground state.", "A real form can lie above another if it is made at high pressure or temperature. DFT can also misrank two forms, as r²SCAN puts rutile above anatase, and hcp Co above bcc."], "caution": "Some of these results are doubtful; see the notes after them.", "values": {"highest_mode_slope_cm-1_per_GPa": 4.6, "highest_mode_gruneisen_parameter": 1.82, "least_gruneisen_parameter_of_modes_from_50_cm-1": 1.82, "modes": [{"frequency_cm-1": 173, "symmetry": "Eg", "allowed_in": "Raman", "gruneisen_parameter": 1.87, "slope_cm-1_per_GPa": 1.6, "kinetic_energy_and_motion": "Ti 100%"}, {"frequency_cm-1": 320, "symmetry": "A1g", "allowed_in": "Raman", "gruneisen_parameter": 1.85, "slope_cm-1_per_GPa": 3.0, "kinetic_energy_and_motion": "Ti 100%"}, {"frequency_cm-1": 417, "symmetry": "Eu", "allowed_in": "infrared", "gruneisen_parameter": 1.93, "slope_cm-1_per_GPa": 4.1, "kinetic_energy_and_motion": "O 86%; stretches Ti–O"}, {"frequency_cm-1": 498, "symmetry": "A2u", "allowed_in": "infrared", "gruneisen_parameter": 1.82, "slope_cm-1_per_GPa": 4.6, "kinetic_energy_and_motion": "O 86%; stretches Ti–O"}], "bulk_modulus_GPa": 198, "percent_change_of_axes_for_1_percent_of_volume": {"a": 0.35, "c": 0.3}}, "structure": {"cell": {"a": 2.952, "c": 4.813}, "sites": [["Ti", "2d", "1/3", "2/3", 0.2688], ["O", "1a", 0, 0, 0]], "relaxed_in": "r²SCAN", "starting_structure": "a calculated one from the Materials Project"}, "ground_state": {"method": "r²SCAN", "program": "dft", "energy_above_hull_meV_per_atom": 6, "magnetic_order": "none"}, "notes_on_the_results": {"notes": ["If it's really a metal, free electrons largely hide the infrared lines.", "A separate calculation of its harmonic spectrum, by frozen waves, found no imaginary mode at its own wavevectors.", "The remaining notes are on the crystal's structure and ground state.", "The crystal lies 6 meV per atom above another structure of this formula, one built by analogy with a form of Ti₆O₂N, in space group Pnnm."]}, "run_times": {"this_property": ["r²SCAN relaxation in a fixed cell, 5 runs (3 atoms, 6,776 k-points): from 4 s (1 step) to 15 s (2 steps) on 16 vCPUs (AMD EPYC), summing to 43 s.", "r²SCAN DFPT Γ-point phonons with their ground state, 3 runs (3 atoms, 6,776 k-points): 65 s to 1.8 min each on 16 vCPUs, summing to 4.6 min.", "Together these used 85 vCPU-minutes."]}}